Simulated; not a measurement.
{"formula": "Rb3U3SnSe8", "space_group": "R-3m", "property": "relaxed structure and formation energy", "method": {"name": "r²SCAN+rVV10", "program": "dft", "known_error": "On compounds of Pa to Cm in our tests, with or without rVV10, it missed over 50 measured formation enthalpies by 0.07 to 0.08 eV per atom and 147 volumes by 2.2% on average. Its competing phases and elements may have used any of our builds. Put on one zero, their energies agreed within 0.13 meV per atom in nine of ten, but about one magnetic run in fifty ended in another state."}, "notes": ["A learned potential took the relaxation's first steps, and DFT finished it. No distortion of lower symmetry was looked for, except any that an order of spins or orbitals brings, so the crystal may be unstable against one.", "The values with spin–orbit coupling rest on a further run, with no atom moved and the spins started along c. All the others leave it out. With Pa to Cm we haven't tested the coupling's effect on the formation energy against measurement, and it can differ much between functionals and between programs.", "The hull is built from a list of measured and predicted phases of these elements, in the same method. Most of those were relaxed by a learned potential and then loosely by DFT, which in a few left the potential's cell as it was.", "In our tests the cohesive energies of Th to Cm missed by up to 1 eV per atom.", "The states at the Fermi level are averaged over about 0.1 eV.", "A label such as Se1 counts that element's sites, in the structure's order.", "The formation energy is relative to bcc Rb, α-U, grey Sn and trigonal Se.", "Our list of phases has no other structure of this formula, so none was compared.", "A partly filled 5f shell has several states in r²SCAN, and a calculation can end in one that is up to 0.1 eV per atom above the lowest, with another gap and another ranking of the magnetic orders.", "The moments on uranium are the spins alone, without the orbital moment, which opposes the spin and is usually as large or larger. The real moments on uranium, and their order, may be quite different, or they may vanish.", "Uranium has no stable isotope, so this crystal is radioactive.", "r²SCAN puts the filled 5f levels of uranium too high and the empty ones too low, which can close a gap, and then makes its magnetic order unreliable.", "r²SCAN+rVV10 can give a metal moments that are too large, or that the real one lacks, and can choose the wrong order."], "caution": "Some of these results are doubtful; see the notes after them.", "values": {"formation_energy_eV_per_atom": -1.442, "energy_above_hull_meV_per_atom": 5, "cohesive_energy_eV_per_atom": 4.48, "band_gap_eV": 0.0, "states_at_fermi_level_per_eV_per_atom": 0.29, "unenhanced_sommerfeld_coefficient_mJ_per_K2_per_mol_of_atoms": 0.69, "density_g_per_cm3": 5.78, "volume_Å3_per_atom": 32.98, "magnetic_order": "ferromagnetic", "kind_of_order_is_decided_in_this_method": false, "net_moment_μB_per_formula_unit": 7.0, "formation_energy_with_spin_orbit_eV_per_atom": -1.435, "band_gap_with_spin_orbit_eV": 0.0, "states_at_fermi_level_with_spin_orbit_per_eV_per_atom": 0.31, "dimensions_of_bonding": 3, "is_polar": false, "nearest_neighbours_Å": {"U–Se": 2.86, "Sn–Se": 3.0, "Rb–Se": 3.41}, "neighbours": {"Rb": "6 Se (2 at 3.41 and 4 at 3.47 Å) [RbSe₆ octahedron, angles 77 to 103°]", "U": "6 Se (4 at 2.86 and 2 at 2.92 Å) [USe₆ octahedron, angles 85 to 95°]", "Sn": "6 Se at 3.00 Å [SnSe₆ octahedron, angles 84 to 96°]", "Se1": "3 U at 2.92 Å and 3 Rb at 3.41 Å", "Se2": "2 U at 2.86 Å, 1 Sn at 3.00 Å and 2 Rb at 3.47 Å"}, "lowest_mixture_of_other_formulas": [{"formula": "Rb2U2Se5", "space_group": "Cmce", "share_of_atoms": 0.6, "formation_energy_eV_per_atom": -1.573, "structure_is_from": "Alexandria"}, {"formula": "Rb2U2SnSe6", "space_group": "C2/m", "share_of_atoms": 0.367, "formation_energy_eV_per_atom": -1.372, "structure_is_from": "Alexandria"}, {"formula": "Sn", "share_of_atoms": 0.033}], "energy_above_that_mixture_meV_per_atom": 5}, "structure": {"cell": {"a": 8.525, "c": 23.581}, "sites": [["Rb", "9d", 0.5, 0, 0.5], ["U", "9e", 0.5, 0, 0], ["Sn", "3a", 0, 0, 0], ["Se", "6c", 0, 0, 0.267], ["Se", "18h", 0.1593, 0.8407, 0.6013]], "relaxed_in": "r²SCAN+rVV10", "before_relaxation": {"source": "a calculated one from the Alexandria database", "space_group": "R-3m", "cell": {"a": 8.56, "c": 23.999}, "sites": [["Rb", "9d", 0.5, 0, 0.5], ["U", "9e", 0.5, 0, 0], ["Sn", "3a", 0, 0, 0], ["Se", "6c", 0, 0, 0.2681], ["Se", "18h", 0.1587, 0.8413, 0.6025]]}}, "notes_on_the_results": {"notes": ["Through its 6 Se, U shares edges with 4 U and 2 Sn. Through its 6 Se, Sn shares edges with 6 U. That count leaves out Rb.", "The magnetic order is undecided, since the lowest states are too close to rank with confidence."]}, "run_times": {"relaxation_and_ground_state": ["The learned potential PET-OMat, first guess at the structure, which DFT may not use (15 atoms): 7 s on 4 vCPUs (AMD EPYC).", "r²SCAN+rVV10 single point, 2 runs (15 atoms): 34 s (25 k-points, spin-polarised) and 37 s (4×4×4 k-mesh, light settings) on 4 vCPUs (Intel Xeon).", "r²SCAN+rVV10 single point, 4 runs (spin-polarised, light settings): from 48 s (15 atoms, 4×4×4 k-mesh) to 1.8 min (60 atoms, 16 k-points) on 16 vCPUs (Intel Xeon), summing to 5.5 min.", "r²SCAN+rVV10 relaxation (15 atoms, 108 k-points, spin-polarised, 6 steps): 5.6 min on 16 vCPUs (Intel Xeon).", "r²SCAN+rVV10 relaxation, 2 runs (15 atoms, spin-polarised): 48 min (108 k-points, 9 steps) and 49 min (6×6×6 k-mesh, 6 steps) on 32 vCPUs (Intel Xeon).", "r²SCAN+rVV10 single point, 4 runs (spin-polarised): from 50 s (15 atoms, 4×4×4 k-mesh, light settings) to 6.0 min (30 atoms, 108 k-points) on 16 vCPUs (Intel Xeon), summing to 11 min.", "r²SCAN+rVV10 single point (15 atoms, 6×6×6 k-mesh, spin-polarised): 18 min on 32 vCPUs (Intel Xeon).", "r²SCAN+rVV10 relaxation, with its SCF unconverged, 2 runs (15 atoms, spin-polarised): 5.8 min (108 k-points) and 12 min (6×6×6 k-mesh) on 16 vCPUs (Intel Xeon).", "r²SCAN+rVV10 single point, with its SCF unconverged (15 atoms, 6×6×6 k-mesh, spin-polarised): 11 min on 16 vCPUs (Intel Xeon).", "r²SCAN+rVV10 single point with band energies, 2 runs (15 atoms, 6×6×6 k-mesh, spin-polarised): 2.3 min (bands at 32 k-points) and 2.3 min (bands at 65 k-points) on 16 vCPUs (Intel Xeon).", "r²SCAN+rVV10 single point with density of states (15 atoms, 50 k-points, 400-point k-mesh for the density of states, spin-polarised): 33 s on 16 vCPUs (Intel Xeon).", "r²SCAN+rVV10+SOC single point with density of states (15 atoms, 50 k-points, 400-point k-mesh for the density of states): 93 s on 16 vCPUs (Intel Xeon).", "Together these used 77 vCPU-hours."]}}